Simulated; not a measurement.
{"material": "amorphous SiO₂/largely crystalline HfO₂ with an oxide layer of 50% Mg and 50% Tm, at 3.6×10¹⁴ cations/cm²", "family": "thinner and thicker dipole layers between amorphous silica and largely crystalline hafnia", "design": {"dopant": "Mg", "codopant": "Tm", "share": 50, "cations": 4}, "added_cations_1e14_per_cm2": {"Mg": 1.81, "Tm": 1.81}, "method": "Learned potentials made this structure. NEP89 quenched the two films, and PET-MAD relaxed them, and then, with every mass set to 25 u, melted the middle of the stack at 5000 K, held it at 3200 K for 4.5 ps, cooled it to 1400 K in 9 ps and then to 100 K, and relaxed it. r²SCAN in our DFT code at 500 eV (PAW, Γ point, dipole correction) then relaxed it for up to 12 steps, towards 0.12 eV/Å. Atoms tagged 0 stayed where the potentials put them, and those tagged 2 moved as one body. The undoped stacks' and crystalline oxides' values were calculated beforehand in our DFT code, with the same PAW files. A threshold shift is the vacuum step of a blank, which is the same stack with a layer of HfO₂, less this stack's. The learned potential is poor for open 4f shells, so it melted Lu in place of Tm, and only the DFT relaxation tells the two apart. There Tm is trivalent, with its 4f electrons held in the core, so their levels are left out of the gap. The blank's layer has as many cations as this one. What HSE06 adds to the blank is taken from a blank with eight. No cell was tested for whether bonds still join the silica to the hafnia.", "check_against_measurements": "At this dose the method failed its check. With La, Al and Y, mean shifts from the blank were 0.165 V off, where predicting no shift gives 0.166, though the three came out in the measured order. From the stack with no layer, which wasn't the check's zero, they were 0.05 V off. The measured values were interpolated or scaled from other doses, and the other elements and quantities are unchecked at this one. Measured with Mg alone, in other stacks: −0.2 V (Ritzenthaler et al., ICICDT 2015) and −0.5 V (Sato et al., VLSI Symposium 2008), both at unknown doses. No measured shift was compared for Tm.", "limits": "There is no silicon channel, gate metal or fixed charge, and the layer was put at the interface by hand. The potentials have no explicit long-range electrostatics. PET-MAD's energies favour large dipoles more than r²SCAN's do, so it probably exaggerates differences between layers. The slab's free faces can set its gap. The melt's height is fixed by an assumed volume for each oxide, which the added thickness mostly repeats.", "note": "This is one small glass. Its step scatters from glass to glass by 0.6 to 1.2 V, depending on the layer, so only the mean of many is a prediction. A state's shares are as our DFT code divides it among the atoms, and another division would give other shares.", "caution": "Some of these results are doubtful; see the notes after them.", "zero_of_the_shifts": "The blank only adds HfO₂ to HfO₂, which should shift nothing, yet its vacuum step lies 0.21 ± 0.05 V from that of the stack with no layer, for an unknown cause. So the zero of these shifts is unsure by about that much, and those from the blank were mostly more negative than the measured ones.", "threshold_shift_of_all_cells_V": {"mean": -0.26, "standard_error": 0.084, "cells": 127, "mean_from_the_stack_with_no_layer": -0.047}, "r2SCAN": {"vacuum_step_hafnia_less_silica_eV": -0.047, "slab_gap_eV": 3.891, "highest_filled_state_shares": {"O": 0.95, "Si": 0.0, "Hf": 0.05, "Tm": 0.0, "Mg": 0.0}, "lowest_empty_state_shares": {"O": 0.48, "Si": 0.02, "Hf": 0.49, "Tm": 0.0, "Mg": 0.0}, "threshold_shift_V": -1.463, "largest_force_left_eV_per_angstrom": 0.114, "dopants": {"Mg": {"effective_coordination_number": 4.91, "oxygen_bond_angstrom": 2.086, "share_of_its_oxygens_on_Si": 0.45, "share_of_its_oxygens_on_Hf": 0.82}, "Tm": {"effective_coordination_number": 4.89, "oxygen_bond_angstrom": 2.179, "share_of_its_oxygens_on_Si": 0.55, "share_of_its_oxygens_on_Hf": 0.82}}, "Si_O_Si_bridges": 42, "oxygens_on_one_Si": 12, "O_O_bonds": 0}, "structure_from_the_learned_potentials": {"cell_angstrom": [10.5, 10.5, 28.0], "elements": "O O O O O O Si O Si Si Si O O O O O Si Si Si O O O O O O Si Si Si O O O Si O O O O Si O O O O Si O O O O Si Si O O Si Si O O Si O O O O O Si Si Si Si O O O Si O O O Si O O Hf O O Hf O Hf O O O Hf O Hf O O O O Hf O Hf Hf Hf Hf O O O O O O Hf O O O Hf O Hf O O O O Hf O O Hf Hf O O O Hf O O Hf O Hf O O O Hf Hf O O O Hf Hf O O O O Hf O O Tm Mg O O O O O Tm Mg", "tags": "101110011011010001010010011000100001011110010000100011110011111001010101211122122221221112212111211211222111121122221212211221122111221221112221111111111", "positions_angstrom": [[8.11, 2.51, 10.171], [5.072, 6.774, 6.682], [5.419, 6.644, 10.304], [7.624, 4.257, 11.749], [9.991, 8.249, 11.967], [7.881, 7.636, 6.345], [1.552, 8.604, 6.687], [6.793, 8.46, 11.274], [4.45, 5.384, 9.881], [4.148, 9.952, 6.52], [7.21, 10.039, 11.273], [3.282, 5.342, 10.996], [2.979, 3.093, 6.589], [3.945, 0.927, 13.45], [3.766, 5.393, 8.412], [9.77, 1.144, 8.777], [4.413, 2.364, 6.821], [4.685, 1.068, 11.993], [8.202, 1.289, 9.18], [5.515, 4.164, 10.038], [1.189, 4.68, 8.171], [5.832, 3.13, 6.513], [0.523, 0.121, 12.746], [2.469, 7.542, 7.552], [9.342, 5.638, 5.624], [3.642, 5.212, 12.614], [4.418, 0.002, 14.789], [9.357, 4.074, 6.07], [6.7, 7.83, 8.536], [0.802, 9.751, 7.551], [2.788, 4.085, 13.305], [0.252, 5.694, 9.032], [4.373, 0.968, 5.972], [9.897, 6.681, 8.032], [2.63, 5.498, 6.089], [8.324, 6.759, 10.357], [3.447, 0.871, 8.974], [9.749, 4.589, 9.841], [0.443, 9.896, 10.164], [5.513, 2.438, 11.927], [9.497, 5.944, 12.635], [7.42, 2.819, 6.793], [1.883, 1.278, 8.791], [5.27, 4.923, 12.568], [0.444, 3.66, 5.982], [4.423, 2.023, 8.409], [1.805, 4.212, 6.714], [0.62, 0.262, 8.79], [8.697, 10.454, 11.799], [3.784, 10.035, 8.112], [9.432, 7.019, 6.491], [6.34, 7.835, 6.959], [5.92, 10.494, 12.12], [0.538, 6.618, 10.333], [6.853, 7.36, 10.057], [3.642, 6.673, 13.339], [8.34, 2.939, 5.384], [7.462, 1.465, 7.726], [10.457, 6.311, 17.332], [3.827, 0.761, 10.613], [6.025, 3.907, 11.571], [9.696, 6.797, 11.282], [0.534, 5.126, 16.433], [3.541, 6.37, 7.137], [8.438, 3.956, 7.468], [7.315, 0.045, 9.745], [2.795, 9.296, 5.815], [8.988, 3.655, 10.906], [5.598, 9.187, 6.395], [9.862, 3.212, 12.163], [0.24, 7.899, 5.948], [10.26, 9.819, 11.628], [7.835, 3.192, 20.597], [4.633, 6.32, 16.188], [8.638, 6.612, 18.184], [6.773, 10.164, 17.432], [7.834, 10.193, 20.598], [3.996, 1.438, 21.095], [9.177, 4.876, 19.055], [1.33, 6.687, 22.19], [7.878, 1.44, 22.555], [10.362, 6.689, 20.796], [10.362, 3.189, 20.798], [4.397, 3.07, 18.114], [2.625, 4.938, 22.566], [1.331, 3.187, 22.19], [4.446, 8.744, 19.02], [6.042, 0.26, 15.001], [1.204, 0.399, 17.762], [7.878, 4.94, 22.553], [6.585, 3.187, 22.184], [4.04, 8.976, 14.372], [9.248, 4.938, 21.082], [7.985, 3.377, 18.4], [4.356, 6.885, 18.106], [2.969, 10.178, 17.96], [0.184, 1.438, 22.61], [7.32, 5.196, 17.412], [3.893, 1.286, 18.888], [5.438, 1.437, 22.616], [3.632, 0.278, 16.173], [3.816, 3.086, 16.332], [1.331, 10.187, 22.19], [0.184, 4.939, 22.612], [2.584, 6.691, 20.609], [6.249, 2.596, 17.692], [6.612, 6.224, 15.815], [2.94, 8.111, 17.149], [9.643, 0.782, 14.103], [10.361, 10.187, 20.799], [9.2, 1.744, 18.864], [8.901, 0.454, 16.066], [5.109, 10.188, 20.803], [6.585, 6.686, 22.184], [2.625, 1.441, 22.567], [5.438, 8.436, 22.615], [10.285, 1.69, 17.123], [9.248, 1.438, 21.083], [8.34, 7.465, 16.204], [2.583, 3.192, 20.607], [7.836, 6.691, 20.597], [2.839, 7.346, 15.221], [8.87, 9.345, 14.203], [2.626, 8.44, 22.564], [3.997, 8.437, 21.093], [8.62, 8.472, 18.965], [7.486, 9.346, 15.66], [5.438, 4.937, 22.615], [7.877, 8.439, 22.552], [8.708, 2.982, 16.618], [6.666, 9.204, 19.012], [8.833, 4.109, 13.767], [0.184, 8.436, 22.612], [5.109, 3.187, 20.803], [7.226, 4.972, 14.479], [6.585, 10.186, 22.185], [9.249, 8.437, 21.082], [1.122, 7.968, 14.706], [0.561, 1.751, 15.087], [6.491, 7.887, 14.575], [5.109, 6.687, 20.801], [3.996, 4.937, 21.094], [2.583, 10.194, 20.608], [4.177, 4.992, 18.85], [2.214, 3.243, 15.108], [7.201, 1.843, 15.911], [6.338, 7.428, 17.991], [8.216, 2.208, 14.083], [0.802, 3.598, 16.968], [10.08, 5.058, 15.057], [2.009, 5.479, 15.789], [9.75, 7.37, 14.359], [5.195, 7.953, 13.141]]}, "structure_after_r2SCAN": {"cell_angstrom": [10.5, 10.5, 28.0], "elements": "O O O O O O Si O Si Si Si O O O O O Si Si Si O O O O O O Si Si Si O O O Si O O O O Si O O O O Si O O O O Si Si O O Si Si O O Si O O O O O Si Si Si Si O O O Si O O O Si O O Hf O O Hf O Hf O O O Hf O Hf O O O O Hf O Hf Hf Hf Hf O O O O O O Hf O O O Hf O Hf O O O O Hf O O Hf Hf O O O Hf O O Hf O Hf O O O Hf Hf O O O Hf Hf O O O O Hf O O Tm Mg O O O O O Tm Mg", "tags": "101110011011010001010010011000100001011110010000100011110011111001010101211122122221221112212111211211222111121122221212211221122111221221112221111111111", "positions_angstrom": [[8.198, 2.503, 10.184], [5.072, 6.774, 6.682], [5.611, 6.512, 10.275], [7.566, 4.411, 11.568], [10.043, 8.336, 11.945], [7.881, 7.636, 6.345], [1.552, 8.604, 6.687], [6.858, 8.446, 11.232], [4.477, 5.404, 9.864], [4.148, 9.952, 6.52], [7.199, 10.037, 11.207], [3.334, 5.623, 10.966], [2.979, 3.093, 6.589], [4.014, 1.224, 13.332], [3.766, 5.393, 8.412], [9.77, 1.144, 8.777], [4.413, 2.364, 6.821], [4.758, 1.12, 11.899], [8.202, 1.289, 9.18], [5.355, 4.062, 10.025], [1.189, 4.68, 8.171], [5.832, 3.13, 6.513], [0.516, 0.364, 12.601], [2.469, 7.542, 7.552], [9.342, 5.638, 5.624], [3.712, 5.492, 12.569], [4.505, 0.355, 14.682], [9.357, 4.074, 6.07], [6.7, 7.83, 8.536], [0.802, 9.751, 7.551], [2.593, 4.621, 13.252], [0.252, 5.694, 9.032], [4.373, 0.968, 5.972], [9.897, 6.681, 8.032], [2.63, 5.498, 6.089], [8.469, 6.844, 10.3], [3.447, 0.871, 8.974], [9.809, 4.594, 9.912], [0.468, 9.873, 10.132], [5.806, 2.311, 11.739], [9.606, 6.011, 12.614], [7.42, 2.819, 6.793], [1.883, 1.278, 8.791], [5.177, 4.73, 12.582], [0.444, 3.66, 5.982], [4.423, 2.023, 8.409], [1.805, 4.212, 6.714], [0.62, 0.262, 8.79], [8.688, 10.504, 11.655], [3.784, 10.035, 8.112], [9.432, 7.019, 6.491], [6.34, 7.835, 6.959], [5.844, 10.372, 12.063], [0.615, 6.662, 10.28], [6.964, 7.33, 10.037], [3.96, 6.958, 13.244], [8.34, 2.939, 5.384], [7.462, 1.465, 7.726], [10.708, 6.929, 17.249], [3.836, 0.776, 10.584], [6.03, 3.884, 11.511], [9.807, 6.848, 11.269], [0.727, 5.654, 16.433], [3.541, 6.37, 7.137], [8.438, 3.956, 7.468], [7.228, 0.079, 9.695], [2.795, 9.296, 5.815], [8.96, 3.704, 10.983], [5.598, 9.187, 6.395], [9.752, 3.221, 12.3], [0.24, 7.899, 5.948], [10.271, 9.916, 11.594], [8.026, 3.855, 20.324], [4.791, 6.796, 16.042], [8.839, 7.248, 17.98], [7.003, 10.988, 17.244], [8.025, 10.856, 20.324], [4.187, 2.102, 20.821], [9.369, 5.479, 18.793], [1.522, 7.351, 21.916], [8.069, 2.104, 22.281], [10.554, 7.353, 20.522], [10.553, 3.852, 20.524], [4.507, 3.714, 17.924], [2.816, 5.601, 22.292], [1.522, 3.851, 21.917], [4.628, 9.417, 18.76], [6.116, 0.548, 14.877], [1.327, 0.974, 17.526], [8.069, 5.603, 22.279], [6.776, 3.85, 21.911], [4.128, 9.33, 14.288], [9.439, 5.602, 20.809], [8.13, 4.028, 18.15], [4.545, 7.529, 17.89], [3.092, 10.754, 17.822], [0.376, 2.101, 22.337], [7.398, 5.86, 17.357], [4.033, 1.901, 18.638], [5.63, 2.1, 22.342], [3.711, 0.778, 16.012], [3.995, 3.608, 16.13], [1.522, 10.85, 21.917], [0.375, 5.602, 22.338], [2.776, 7.354, 20.335], [6.367, 3.243, 17.568], [6.744, 6.706, 15.632], [3.074, 8.619, 16.965], [9.639, 1.234, 13.87], [10.552, 10.851, 20.526], [9.305, 2.366, 18.595], [9.114, 0.871, 15.9], [5.3, 10.851, 20.529], [6.776, 7.35, 21.91], [2.817, 2.104, 22.293], [5.629, 9.1, 22.342], [10.369, 2.176, 16.907], [9.439, 2.102, 20.809], [8.547, 7.879, 16.003], [2.774, 3.856, 20.334], [8.027, 7.355, 20.324], [2.983, 7.729, 15.077], [8.979, 9.744, 14.092], [2.817, 9.103, 22.291], [4.188, 9.101, 20.819], [8.777, 9.14, 18.68], [7.65, 9.756, 15.559], [5.629, 5.601, 22.342], [8.068, 9.102, 22.278], [8.76, 3.567, 16.269], [6.835, 9.93, 18.746], [8.988, 4.286, 14.082], [0.375, 9.1, 22.339], [5.3, 3.851, 20.529], [7.425, 5.395, 14.385], [6.776, 10.85, 21.911], [9.44, 9.101, 20.808], [1.282, 8.25, 14.429], [0.418, 2.464, 14.814], [6.672, 8.316, 14.404], [5.301, 7.35, 20.527], [4.187, 5.601, 20.82], [2.774, 10.857, 20.335], [4.34, 5.644, 18.632], [2.26, 3.724, 15.05], [7.185, 2.169, 15.907], [6.496, 8.265, 17.529], [8.045, 2.467, 14.052], [0.905, 4.087, 16.926], [10.27, 5.559, 15.08], [2.217, 5.912, 15.8], [9.873, 7.663, 14.206], [5.334, 8.412, 13.017]]}, "notes_on_the_results": {"known_limit": "Where our DFT code holds a lanthanide's 4f shell in the core, it uses pslibrary's PAW files with an added f projector. That projector was set by agreement with VASP, so a repeat in VASP isn't wholly independent. "}, "run_times": ["melt and quench of 2 cells with the learned potential PET-MAD, 64 runs (153 atoms): 1,889 to 3,567 s each on 4 vCPUs (AMD EPYC, Intel Xeon).", "r²SCAN relaxation in our DFT code, 128 runs (153 atoms): 100 to 646 s each on 16 vCPUs (AMD EPYC, Intel Xeon).", "HSE06 single point in our DFT code, 4 runs (153 atoms): 414 to 759 s each on 16 vCPUs (AMD EPYC)."]}